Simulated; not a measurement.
{"formula": "YSc2Te", "space_group": "Cmcm", "property": "magnetic ground state among collinear orders", "method": {"name": "r²SCAN+rVV10", "program": "dft", "known_error": "On metals with no moment on V to Ni or in an f shell in our tests, it told rightly whether a magnet has a net moment or is an antiferromagnet in 4 of 7, gave moments to 7 of 18 that have no magnetic order, and made weak magnets' moments several times too large. Its competing phases and elements may have used any of our builds. Put on one zero, their energies agreed within 0.13 meV per atom in nine of ten, but about one magnetic run in fifty ended in another state."}, "notes": ["The moments are spins alone, and a site's is that within a sphere whose radius is about 0.4 of its atom's shortest bond.", "The values with spin–orbit coupling rest on a further run, with no atom moved and the spins started along c. All the others leave it out.", "The polarisation is averaged over about 0.1 eV."], "caution": "Some of these results are doubtful; see the notes after them.", "values": {"magnetic_order": "ferromagnetic", "kind_of_order_is_decided_in_this_method": false, "net_moment_μB_per_formula_unit": 0.93, "magnetisation_T": 0.11, "site_moments_μB": {"Y": 0.12, "Sc": 0.2}, "spin_polarisation_at_fermi_level_percent": 6, "with_spin_orbit": {"sizes_of_spin_moments_μB": {"Sc": 0.24}, "net_spin_moment_μB_per_formula_unit": 1.08}, "without_it_on_the_same_k_points": {"sizes_of_spin_moments_μB": {"Sc": 0.24}, "net_spin_moment_μB_per_formula_unit": 1.08}, "list_of_orders": [{"order": "parallel spins", "energy_meV_per_magnetic_atom": 0}, {"order": "parallel spins on Sc with the smaller Sc opposed (0.2 μB on only half of the Sc)", "energy_meV_per_magnetic_atom": 4.2}, {"order": "no moments", "energy_meV_per_magnetic_atom": 5.0}]}, "structure": {"cell": {"a": 3.897, "b": 11.48, "c": 9.067}, "sites": [["Y", "4c", 0, 0.0524, 0.25], ["Sc", "8f", 0, 0.3621, 0.0386], ["Te", "4c", 0, 0.7668, 0.25]], "relaxed_in": "r²SCAN+rVV10", "starting_structure": "a calculated one from the Alexandria database"}, "ground_state": {"method": "r²SCAN+rVV10", "program": "dft", "energy_above_hull_meV_per_atom": 39}, "notes_on_the_results": {"notes": ["By their coarse meshes of k-points, the list's energies can be several meV off.", "The magnetic order is undecided, since the lowest states are too close to rank with confidence. One of them has no moments, and the values are for another. The pairs that Te bridges at over 140° are Y–Te–Y at 6.06 Å (142°). DFT often gives a metal weak moments that the real one lacks, so this one's may not be real.", "No state is clearly lower than this one, of those found from 14 collinear starts. The list's distances and energies, per Y or Sc atom, are from rougher runs with fewer k-points, on the structure relaxed from parallel spins. With the two compared states relaxed and with the full k-points, the best other state lies 3.8 meV per Y or Sc atom higher. One rougher run, whose opposed spins are slight within the atomic spheres, ended 3.9 meV per Y or Sc atom above parallel spins, and isn't counted among the other states."]}}